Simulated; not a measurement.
{"formula": "RbLuNiO3", "space_group": "Cmcm", "property": "electric field gradients and quadrupole couplings", "method": {"name": "r²SCAN+U (U = 2.4 eV on Ni)", "program": "our DFT code", "known_error": "In our tests on 74 crystals, none a known magnet or with a U, 83 quadrupole couplings lay typically 10% from the measured ones, but small ones can be far off, and in four salts with nearly degenerate d orbitals Fe's Mössbauer splittings were mostly 1.6 to 3 times too large."}, "notes": ["The gradients are for atoms at rest. Vzz is the tensor's principal value of largest size. A coupling is the size of eQVzz/h, for the isotope's tabulated quadrupole moment Q (Stone, IAEA, INDC(NDS)-0833, 2021). A site's number counts its element's sites in the structure's order.", "Spin–orbit coupling is left out, which can move the gradients at and beside Lu. In our tests it moved some heavy elements' by next to nothing, and Bi's in Bi₂Se₃ by over half.", "The gradient at Ni is less sure than the known error says. In our repeats of gradients over 0.3 × 10²¹ V/m² that passed our other checks, our DFT code's and VASP's sizes differed by over a quarter at 17 of 48 sites of Ni and 12 of 44 of Ir, against 4% of all others.", "The gradients are those of the magnetic state, whose order, uneven filling of the orbitals or slight distortion can give a site a gradient or an asymmetry that the structure's symmetry forbids. Where it makes a site's atoms differ, the largest is given. An NQR line leaves out the hyperfine field of that order, which would split it.", "The remaining notes are on the crystal's structure and ground state.", "In our tests on oxides of divalent Mn or Ni, the gap in r²SCAN with a U was mostly too narrow, by up to 1.8 eV.", "r²SCAN+U can choose the wrong magnetic order, or give one to a crystal that really has none."], "caution": "Some of these results are doubtful; see the notes after them.", "structure": {"cell": {"a": 3.415, "b": 12.912, "c": 8.944}, "sites": [["Rb", "4c", 0, 0.2883, 0.25], ["Lu", "4a", 0, 0, 0], ["Ni", "4c", 0, 0.564, 0.25], ["O", "4c", 0, 0.9771, 0.25], ["O", "8f", 0, 0.393, 0.5453]], "relaxed_in": "r²SCAN+U (U = 2.4 eV on Ni)", "starting_structure": "a calculated one from the Open Quantum Materials Database"}, "values": {"sites": {"Rb": {"Vzz_1e21_V_per_m2": 7.85, "asymmetry": 0.48, "Vzz_axis": "along a", "isotope": "87Rb", "quadrupole_coupling_size_MHz": 25.3, "highest_NQR_line_MHz": 13.1}, "Lu": {"Vzz_1e21_V_per_m2": 17.8, "asymmetry": 0.84, "isotope": "175Lu", "quadrupole_coupling_size_MHz": 1498, "highest_NQR_line_MHz": 297}, "Ni": {"Vzz_1e21_V_per_m2": -15.0, "asymmetry": 0.22, "isotope": "61Ni", "quadrupole_coupling_size_MHz": 58.7, "highest_NQR_line_MHz": 29.6}, "O1": {"Vzz_1e21_V_per_m2": 5.27, "asymmetry": 0.81, "isotope": "17O", "quadrupole_coupling_size_MHz": 3.26, "highest_NQR_line_MHz": 0.889}, "O2": {"Vzz_1e21_V_per_m2": 4.99, "asymmetry": 0.01, "isotope": "17O", "quadrupole_coupling_size_MHz": 3.09, "highest_NQR_line_MHz": 0.927}}}, "ground_state": {"method": "r²SCAN+U", "program": "our DFT code", "energy_above_hull_meV_per_atom": 134, "magnetic_order": "antiferromagnetic"}, "notes_on_the_results": {"notes": ["Where the asymmetry is near 1, Vzz's sign and axis say little.", "The remaining notes are on the crystal's structure and ground state.", "The electrons with a U may settle in several states, and this is the lowest that a search found in this cell."]}, "run_times": {"this_property": ["Our DFT code, r²SCAN+U single point with electric field gradients (24 atoms, 120 k-points, spin-polarised): 56 s on 16 vCPUs (Intel Xeon)."]}}